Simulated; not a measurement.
{"formula": "C8H5F3N2", "space_group": "P3_2", "property": "relaxed structure and formation energy", "method": {"name": "r²SCAN+rVV10", "program": "dft", "known_error": "On molecular and organic crystals with hydrogen in our tests, none with a Hubbard U, it put 14 formation energies 0.1 eV per atom below their measured enthalpies, and made volumes 5% too small, on average. Its competing phases and elements may have used any of our builds. Put on one zero, their energies agreed within 0.13 meV per atom in nine of ten, but about one magnetic run in fifty ended in another state."}, "notes": ["The hull is built from a list of measured and predicted phases of these elements, in the same method. Most of those were relaxed by a learned potential and then loosely by DFT, which in a few left the potential's cell as it was.", "The formation energy leaves out zero-point energy, which matters with so much hydrogen, and in our tests those of compounds rich in N–H bonds lay 0.06 to 0.19 eV per atom below their measured enthalpies.", "The cohesive energy is relative to free atoms, and not to free molecules.", "An organic compound can lie far above the hull and still keep, since its bonds change only over high barriers.", "The groups are judged by their atoms' distances, and leave out bonds to metals.", "A label such as C1 counts that element's sites, in the structure's order.", "The formation energy is relative to graphite, H₂ molecules, N₂ molecules and F₂ molecules.", "Our list of phases has no other structure of this formula, so none was compared.", "In a crystal of molecules, the gap in r²SCAN+rVV10 was typically 35 to 45% narrower than by G₀W₀ in our tests."], "values": {"formation_energy_eV_per_atom": -0.379, "energy_above_hull_meV_per_atom": 294, "cohesive_energy_eV_per_atom": 5.14, "band_gap_eV": 3.44, "gap_is_direct": true, "least_direct_gap_eV": 3.44, "density_g_per_cm3": 1.68, "volume_Å3_per_atom": 10.24, "magnetic_order": "none", "covalent_groups_of_non_metals_per_formula_unit": {"C8H5F3N2": 1}, "dimensions_of_bonding": 0, "is_polar": true, "nearest_neighbours_Å": {"H–N": 1.03, "C–H": 1.08, "C–N": 1.33, "C–F": 1.34, "C–C": 1.38}, "neighbours": {"C1, C3, C4 and C5": "1 H at 1.08 Å and 2 C at 1.38 to 1.41 Å (C–C–C 116 to 122°)", "C2 and C6": "1 N at 1.33 to 1.36 Å and 2 C at 1.40 to 1.49 Å", "C7": "3 C (1 at 1.40 and 2 at 1.42 Å)", "C8": "3 F (1 at 1.34 and 2 at 1.35 Å) and 1 C at 1.49 Å", "H1": "1 N at 1.03 Å, facing 1 N at 1.81 Å (N–H···N 174°)", "H2, H3, H4 and H5": "1 C at 1.08 Å", "N1": "1 H at 1.03 Å, 1 N at 1.34 Å and 1 C at 1.36 Å (N–N–C 112°)", "N2": "1 C at 1.33 Å and 1 N at 1.34 Å (C–N–N 107°)", "F1, F2 and F3": "1 C at 1.34 to 1.35 Å"}, "lowest_mixture_of_other_formulas": [{"formula": "NH4(HF)3F", "space_group": "R3c", "share_of_atoms": 0.476, "formation_energy_eV_per_atom": -1.365, "structure_is_from": "the Materials Project"}, {"formula": "C", "share_of_atoms": 0.443}, {"formula": "N2", "space_group": "P4_2/mnm", "share_of_atoms": 0.071, "formation_energy_eV_per_atom": -0.047, "structure_is_from": "the Materials Project"}, {"formula": "CF4", "space_group": "C2/c", "share_of_atoms": 0.01, "formation_energy_eV_per_atom": -2.036, "structure_is_from": "the Materials Project"}], "energy_above_that_mixture_meV_per_atom": 294}, "structure": {"cell": {"a": 12.37, "c": 4.175}, "sites": [["C", "3a", -0.0033, 0.4371, 0], ["C", "3a", 0.0817, 0.298, 0.066], ["C", "3a", 0.0966, 0.524, 0.1767], ["C", "3a", 0.1823, 0.3856, 0.2486], ["C", "3a", 0.1875, 0.4982, 0.301], ["C", "3a", 0.3037, 0.0948, 0.1183], ["C", "3a", 0.3329, 0.0115, 0.2774], ["C", "3a", 0.3886, 0.2164, 0.9628], ["H", "3a", 0.0357, 0.9031, 0.3534], ["H", "3a", 0.1053, 0.6139, 0.2264], ["H", "3a", 0.114, 0.7484, 0.6794], ["H", "3a", 0.2626, 0.5683, 0.4458], ["H", "3a", 0.5303, 0.0736, 0.2425], ["N", "3a", 0.05, 0.1806, 0.9736], ["N", "3a", 0.1828, 0.0564, 0.1388], ["F", "3a", 0.3254, 0.2507, 0.7624], ["F", "3a", 0.4461, 0.3104, 0.1768], ["F", "3a", 0.4799, 0.2136, 0.7964]], "relaxed_in": "r²SCAN+rVV10", "before_relaxation": {"source": "a measured one from the Crystallography Open Database", "space_group": "P3_2", "cell": {"a": 12.54, "c": 4.346}, "sites": [["C", "3a", 0.0014, 0.4364, 0], ["C", "3a", 0.0816, 0.2971, 0.071], ["C", "3a", 0.0989, 0.521, 0.1692], ["C", "3a", 0.1802, 0.384, 0.2473], ["C", "3a", 0.1861, 0.4945, 0.2952], ["C", "3a", 0.3007, 0.0906, 0.1309], ["C", "3a", 0.3295, 0.0086, 0.2828], ["C", "3a", 0.3853, 0.2095, 0.9793], ["H", "3a", 0.0546, 0.9087, 0.3693], ["H", "3a", 0.1077, 0.5983, 0.2019], ["H", "3a", 0.1283, 0.7609, 0.6615], ["H", "3a", 0.2497, 0.5539, 0.4145], ["H", "3a", 0.5111, 0.0566, 0.254], ["N", "3a", 0.0496, 0.181, 0.9882], ["N", "3a", 0.182, 0.0557, 0.1545], ["F", "3a", 0.326, 0.2419, 0.7786], ["F", "3a", 0.4389, 0.3022, 0.1764], ["F", "3a", 0.4742, 0.2062, 0.8253]]}}, "measured": ["Measured at 180 K: a = 12.540 Å and c = 4.346 Å (New Journal of Chemistry, 2007; COD 7052140). The relaxed volume is 6.5% smaller. In the measured cell, the relaxed fractional coordinates put every atom but H within 0.13 Å of its measured place, and every H within 0.26 Å. A measured place of H is often rough, above all where it was found with X-rays, which hardly see H and put it too near the atom that it is bonded to."], "notes_on_the_results": {"notes": ["DFT reaches this structure both by itself and after a learned potential has taken the relaxation's first steps. No distortion of lower symmetry was looked for, except any that an order of spins or orbitals brings, so the crystal may be unstable against one.", "Its volume ends 7% smaller than in the measured structure from which it began. The calculation leaves out thermal and zero-point expansion.", "The strongest bonds, judged by their lengths, form separate C₈H₅N₂F₃ groups, and the shortest contact between those is H–N at 1.81 Å. Between atoms other than H it is F–F at 2.77 Å.", "No moments survive from a start with parallel spins.", "The band gap is direct, at M. The valence bands are as high at Γ, to within 0.01 eV."]}, "run_times": {"relaxation_and_ground_state": ["The learned potential PET-MAD, first guess at the structure, which DFT may not use (54 atoms): 35 s on 4 vCPUs (AMD EPYC).", "r²SCAN+rVV10 single point, 2 runs (54 atoms, spin-polarised): 13 s (18 k-points) and 14 s (20 k-points) on 16 vCPUs (AMD EPYC).", "r²SCAN+rVV10 relaxation, 5 runs (54 atoms): from 9 s (18 k-points, 2 steps) to 27 s (20 k-points, 13 steps) on 16 vCPUs (AMD EPYC), summing to 98 s.", "r²SCAN+rVV10 single point with band energies, 2 runs (54 atoms, 18 k-points): 11 s (bands at 11 k-points) and 18 s (bands at 27 k-points) on 16 vCPUs (AMD EPYC).", "Together these used 43 vCPU-minutes."]}}